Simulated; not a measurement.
{"formula": "Ca4Ag2Au", "space_group": "R-3m", "property": "relaxed structure and formation energy", "method": {"name": "r²SCAN", "program": "dft", "known_error": "On alloys and other crystals with few anions or none in our tests, it missed measured formation enthalpies by 0.05 eV per atom and volumes by 1.5% on average. Its competing phases and elements may have used any of our builds. Put on one zero, their energies agreed within 0.13 meV per atom in nine of ten, but about one magnetic run in fifty ended in another state."}, "notes": ["A learned potential took the relaxation's first steps, and DFT finished it. No distortion of lower symmetry was looked for, except any that an order of spins or orbitals brings, so the crystal may be unstable against one.", "The values with spin–orbit coupling rest on a further run, with no atom moved. All the others leave it out.", "The hull is built from a list of measured and predicted phases of these elements, in the same method. Most of those were relaxed by a learned potential and then loosely by DFT, which in a few left the potential's cell as it was.", "In our tests the cohesive energies of 22 transition metals missed by 0.4 eV per atom on average, and a compound carries its elements' errors in proportion.", "The states at the Fermi level are averaged over about 0.1 eV.", "A label such as Ca1 counts that element's sites, in the structure's order.", "The formation energy is relative to fcc Ca, fcc Ag and fcc Au.", "Our list of phases has no other structure of this formula, so none was compared."], "values": {"formation_energy_eV_per_atom": -0.372, "energy_above_hull_meV_per_atom": 84, "cohesive_energy_eV_per_atom": 2.87, "band_gap_eV": 0.0, "states_at_fermi_level_per_eV_per_atom": 0.92, "unenhanced_sommerfeld_coefficient_mJ_per_K2_per_mol_of_atoms": 2.17, "density_g_per_cm3": 4.89, "volume_Å3_per_atom": 27.78, "magnetic_order": "none", "formation_energy_with_spin_orbit_eV_per_atom": -0.379, "band_gap_with_spin_orbit_eV": 0.0, "states_at_fermi_level_with_spin_orbit_per_eV_per_atom": 0.77, "dimensions_of_bonding": 3, "is_polar": false, "nearest_neighbours_Å": {"Ca–Ag": 3.13, "Ca–Au": 3.13}, "neighbours": {"Ca1": "1 Au at 3.13 Å, 4 Ag (3 at 3.15 and 1 at 3.20 Å) and 6 Ca (3 at 3.65 and 3 at 3.69 Å)", "Ca2": "4 Ag (1 at 3.13 and 3 at 3.17 Å), 3 Au at 3.14 Å and 6 Ca (3 at 3.60 and 3 at 3.65 Å)", "Ag": "8 Ca at 3.13 to 3.20 Å and 3 Au at 3.65 Å", "Au": "8 Ca (2 at 3.13 and 6 at 3.14 Å) and 6 Ag at 3.65 Å"}, "lowest_mixture_of_other_formulas": [{"formula": "Ca5AgAu2", "space_group": "I4/mcm", "share_of_atoms": 0.571, "formation_energy_eV_per_atom": -0.569, "structure_is_from": "Alexandria"}, {"formula": "CaAg", "space_group": "Cmcm", "share_of_atoms": 0.429, "formation_energy_eV_per_atom": -0.306, "structure_is_from": "the Materials Project"}], "energy_above_that_mixture_meV_per_atom": 84}, "structure": {"cell": {"a": 5.157, "c": 25.332}, "sites": [["Ca", "6c", 0, 0, 0.1235], ["Ca", "6c", 0, 0, 0.3733], ["Ag", "6c", 0, 0, 0.2499], ["Au", "3a", 0, 0, 0]], "relaxed_in": "r²SCAN", "before_relaxation": {"source": "a calculated one from the Alexandria database", "space_group": "R-3m", "cell": {"a": 5.189, "c": 25.651}, "sites": [["Ca", "6c", 0, 0, 0.1238], ["Ca", "6c", 0, 0, 0.3732], ["Ag", "6c", 0, 0, 0.2488], ["Au", "3a", 0, 0, 0]]}}, "notes_on_the_results": {"notes": ["No lower state came from starting with parallel or opposed spins. The first, coarse run had moments, which died in the relaxation."]}, "run_times": {"relaxation_and_ground_state": ["The learned potential PET-MAD, first guess at the structure, which DFT may not use (7 atoms): 11 s on 4 vCPUs (AMD EPYC).", "r²SCAN single point, 11 runs: from 12 s (7 atoms, 196 k-points, light settings) to 72 s (14 atoms, 98 k-points, spin-polarised, light settings) on 4 vCPUs (Intel Xeon), summing to 6.5 min.", "r²SCAN relaxation (7 atoms, 196 k-points, spin-polarised, 3 steps): 12 s on 16 vCPUs (Intel Xeon).", "r²SCAN single point with band energies (7 atoms, 256 k-points, bands at 150 k-points): 23 s on 16 vCPUs (Intel Xeon).", "r²SCAN single point with density of states (7 atoms, 108 k-points, 864-point k-mesh for the density of states): 16 s on 4 vCPUs (Intel Xeon).", "r²SCAN+SOC single point with density of states (7 atoms, 108 k-points, 864-point k-mesh for the density of states): 18 s on 16 vCPUs (Intel Xeon).", "Together these used 42 vCPU-minutes."]}}